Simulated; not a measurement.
{"formula": "CuClF10", "space_group": "P2_1/c", "property": "magnetic ground state among collinear orders", "method": {"name": "r²SCAN+rVV10", "program": "dft", "known_error": "On insulators without a U in our tests, it told rightly whether a magnet has a net moment or is an antiferromagnet in 124 of 135, missed measured ordered moments by 0.4 μB on average, and gave an order to 9 of 22 that really have none. Its competing phases and elements may have used any of our builds. Put on one zero, their energies agreed within 0.13 meV per atom in nine of ten, but about one magnetic run in fifty ended in another state."}, "notes": ["r²SCAN+rVV10 puts Cu's and Ag's filled d levels too high, so such a compound's gap is typically 1 to 2 eV too narrow, and can close."], "structure": {"cell": {"a": 4.31, "b": 8.787, "c": 8.095, "beta": 97.46}, "sites": [["Cu", "2a", 0, 0, 0], ["Cl", "2d", 0.5, 0, 0.5], ["F", "4e", 0.0403, 0.1652, 0.8852], ["F", "4e", 0.2348, 0.5965, 0.3748], ["F", "4e", 0.2387, 0.0458, 0.3484], ["F", "4e", 0.2927, 0.6422, 0.0416], ["F", "4e", 0.331, 0.1045, 0.6235]], "relaxed_in": "r²SCAN+rVV10", "starting_structure": "a calculated one from the Materials Project"}, "values": {"magnetic_order": "none", "kind_of_order_is_decided_in_this_method": true, "net_moment_μB_per_formula_unit": 0.0}, "ground_state": {"method": "r²SCAN+rVV10", "program": "dft", "energy_above_hull_meV_per_atom": 102}, "notes_on_the_results": {"notes": ["No lower state came from starting with parallel or opposed spins."]}}